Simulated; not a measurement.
{"formula": "VSb2O5", "space_group": "C2/c", "property": "band gap and magnetic moments under pressure", "method": {"name": "r²SCAN+U (U = 1 eV on V), from cells of slightly less and more volume with the shape and atoms relaxed, at 0 K", "program": "dft", "known_error": "In our tests of r²SCAN on nine mostly stiff crystals without moments, the gap's dE/d ln V was on average 1.0 eV from the measured one and its dE/dP 7 meV per GPa, though a soft crystal's error per GPa can be many times that, and those tests say nothing of a magnet's slopes."}, "notes": ["The slopes leave out spin–orbit coupling, which can change them.", "The remaining notes are on the crystal's structure and ground state.", "r²SCAN+U can choose the wrong magnetic order, or give one to a crystal that really has none.", "A U can give moments to a compound with one d electron that really has none, as it does the metal SrVO₃, and VO₂, whose ions really pair."], "caution": "Some of these results are doubtful; see the notes after them.", "values": {"gap_slope_with_pressure_meV_per_GPa": null, "gap_slope_with_log_volume_eV": null, "least_direct_gap_slope_with_log_volume_eV": 1.25, "log_moment_slope_with_log_volume": 0.1, "hydrostatic_bulk_modulus_GPa": 22.1}, "structure": {"cell": {"a": 18.068, "b": 4.887, "c": 5.511, "beta": 95.34}, "sites": [["V", "4e", 0, 0.1297, 0.25], ["Sb", "8f", 0.161, 0.2182, 0.6516], ["O", "4e", 0, 0.4563, 0.25], ["O", "8f", 0.0708, 0.0006, 0.0239], ["O", "8f", 0.2055, 0.09, 0.3528]], "relaxed_in": "r²SCAN+U (U = 1 eV on V)", "starting_structure": "a measured one from the Crystallography Open Database"}, "ground_state": {"method": "r²SCAN+U", "program": "dft", "energy_above_hull_meV_per_atom": 15, "band_gap_eV": 2.35, "band_gap_with_spin_orbit_eV": 2.33, "magnetic_order": "antiferromagnetic"}, "notes_on_the_results": {"notes": ["With 2% less and more volume (steps of 0.02 in ln V), and the shape and atoms relaxed, in the same magnetic order, the pressure changes by +0.48 and −0.40 GPa, which is a bulk modulus of 22.1 GPa. Each 1% of volume changes a by 0.24%, b by 0.70% and c by 0.08%, and the angles too.", "The r²SCAN+U gap changes by −55 meV when squeezed and by +33 meV when stretched. Those make no single slope, as the bottom of the conduction bands moves to another k-point when squeezed. The squeezed side alone gives a dE/d ln V of 2.75 eV and the stretched side 1.65, and neither counts as a result.", "The least direct gap changes by −24 meV when squeezed and by +26 meV when stretched, so its dE/d ln V is 1.25 eV and its dE/dP is −56.6 meV per GPa.", "The integral of the spin density's size, which is 0.16 μB per atom, changes by −0.21% when squeezed and by +0.19% when stretched, so d ln m/d ln V is 0.10."]}, "run_times": {"this_property": ["r²SCAN+U relaxation in a fixed cell, 11 runs (32 atoms, 96 k-points, spin-polarised): from 49 s (1 step) to 2.5 min (6 steps) on 16 vCPUs (AMD EPYC), summing to 19 min.", "r²SCAN+U single point with band energies, 3 runs (32 atoms, 96 k-points, spin-polarised): from 55 s (bands at 46 k-points) to 57 s (bands at 55 k-points) on 16 vCPUs (AMD EPYC), summing to 2.8 min.", "Together these used 5.8 vCPU-hours."]}}